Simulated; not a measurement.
{"material": "amorphous Co₆₀Fe₂₉P₁₁", "nominal_atomic_percent": {"Co": 60.0, "Fe": 29.0, "P": 11.0}, "how_its_cells_were_made": "The learned potential PET-OMat-S 1.0 cooled 4 melts of about 100 atoms (starting temperature 1700 K) at 18 to 57 K/ps, with its pressure corrected to DFT's, to 45% of their starting temperature, and then to 300 K in a few ps. VASP, in r²SCAN at one k-point, with collinear spin from a ferromagnetic start, then relaxed each glass's atoms and volume at 0 K. So fast a quench leaves more disorder than a real glass has, and the composition may really crystallise or unmix.", "cell": "Number 4 of 4. One cell's values scatter about the glass's.", "atoms_in_the_cell": {"Co": 61, "Fe": 29, "P": 11}, "structure": {"method": "A learned potential's quench, relaxed in r²SCAN by VASP.", "cubic_cell_side_angstrom": 10.458, "positions_angstrom": {"Co": [[6.47, 10.12, 2.05], [3.5, 7.86, 2.89], [10.36, 9.71, 3.22], [3.32, 2.32, 1.11], [6.43, 8.82, 5.28], [5.06, 5.89, 2.41], [5.17, 3.12, 9.58], [0.72, 4.69, 3.2], [3.65, 10.2, 1.85], [3.06, 1.34, 3.38], [1.43, 7.35, 7.3], [4.93, 9.57, 8.5], [8.66, 9.87, 5.28], [2.96, 9.64, 10.07], [3.53, 6.03, 6.45], [5.26, 1.56, 2.53], [3.99, 7.08, 0.24], [2.07, 7.57, 5.1], [8.7, 2.78, 7.75], [1.97, 5.67, 9.49], [0.44, 3.38, 8.82], [8.69, 2.15, 4.98], [9.81, 5.96, 5.0], [10.05, 2.09, 2.7], [4.66, 10.0, 4.08], [8.4, 6.3, 0.18], [0.89, 9.56, 5.75], [9.66, 8.3, 1.25], [8.9, 0.09, 1.08], [6.71, 0.9, 4.37], [8.88, 4.19, 3.78], [0.87, 7.21, 3.17], [6.02, 5.41, 6.25], [8.09, 7.32, 6.15], [3.77, 1.07, 8.14], [6.85, 7.61, 1.28], [3.85, 4.63, 0.48], [4.73, 7.16, 4.82], [10.24, 7.17, 9.16], [9.61, 2.16, 0.12], [1.65, 8.63, 1.47], [0.31, 9.7, 9.9], [5.62, 7.53, 7.09], [1.75, 2.08, 7.23], [8.5, 8.53, 9.7], [6.79, 9.89, 10.09], [3.88, 3.75, 2.89], [7.03, 1.63, 0.26], [6.03, 5.48, 10.45], [5.71, 3.46, 1.37], [7.25, 9.3, 7.6], [10.12, 0.9, 6.7], [0.36, 6.25, 0.98], [0.87, 1.38, 4.64], [2.95, 5.7, 3.95], [2.95, 3.33, 9.2], [2.02, 1.32, 9.84], [3.5, 7.71, 8.37], [9.09, 6.41, 2.67], [6.59, 4.17, 8.13], [6.56, 2.66, 6.26]], "Fe": [[3.66, 8.89, 6.2], [4.49, 5.5, 8.59], [2.98, 0.79, 5.76], [0.06, 3.43, 5.97], [5.39, 0.33, 6.43], [4.75, 0.9, 10.42], [8.6, 0.43, 8.99], [1.33, 3.74, 0.64], [7.17, 6.35, 4.15], [1.87, 9.79, 7.91], [9.68, 8.73, 7.42], [6.54, 3.74, 4.0], [2.21, 9.63, 3.78], [2.49, 3.31, 5.09], [2.47, 5.94, 1.72], [8.15, 4.52, 6.04], [10.12, 5.48, 7.4], [9.5, 4.24, 1.46], [2.07, 4.52, 7.44], [4.31, 3.24, 7.06], [6.37, 1.47, 8.43], [7.29, 5.05, 1.98], [6.11, 7.59, 9.38], [8.11, 8.65, 3.21], [7.76, 2.47, 2.26], [1.18, 0.56, 1.52], [4.75, 2.17, 4.78], [7.79, 3.79, 10.1], [7.76, 6.29, 8.25]], "P": [[5.77, 8.16, 3.16], [9.93, 8.13, 4.84], [4.57, 4.58, 4.89], [10.02, 5.04, 9.74], [1.66, 2.78, 2.73], [0.21, 1.19, 8.73], [1.72, 7.86, 9.8], [7.85, 0.86, 6.7], [1.37, 5.4, 5.45], [8.56, 0.51, 3.25], [4.99, 9.04, 0.48]]}}, "density": {"method": "The volume that VASP's r²SCAN gave after the learned potential's quench.", "known_error": "Against 31 measured amorphous metals it was 3% high on average, and its root-mean-square error in a change was 9%.", "g_per_cm3": 8.07}}